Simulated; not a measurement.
{"property": "binding of a point defect to a dislocation", "host": "GaN", "host_structure": "wurtzite", "dislocation": "perfect basal screw dislocation", "burgers_vector": "1/3⟨11-20⟩, 3.18 Å long", "line": "⟨11-20⟩", "form": "shuffle set, in the middle of a six-membered ring (rings as seen along the line)", "defect": "Mn in place of Ga", "series": ["Substitutes for Ga, and its vacancy, at the perfect basal screw dislocation (shuffle set) in GaN, by defect", "Mn in place of Ga at the dislocations of GaN, by dislocation"], "definition": "The defect's energy in the perfect crystal less that at its best place found at the core, each over the same cell without it, so that a positive value means attraction. The defect is defined by the atoms added and removed, and may take any shape. The main value has the Fermi level at the middle of each method's own gap, and on each side the charge that HSE06 makes stable there, among those found. The cores' own bands keep their filling.", "cell": "A periodic cell of 576 atoms, 12.7 Å long along the line, has two straight dislocations of opposite sign. Each lies 16 Å from the nearest other, and the cell was strained to cancel its mean stress, except along the line. They were begun undissociated, and the cell is too small for widely split partials. One dislocation takes the defect.", "method": "Plane-wave PAW DFT in our DFT code, at 0 K, with no vibrations or spin–orbit coupling. Every run has a cutoff of 330 eV (the middle of its fade, and below the program's default for many elements) and Gaussian smearing of 0.01 eV. r²SCAN relaxed the structures, at its own lattice. The values in HSE06 and a dielectric-dependent r²SCAN hybrid (18.4% exact exchange, which is 1/ε∞ in r²SCAN) are single points on those. Each supercell's energy follows our DFT code's search for lower electronic states, magnetic ones included. The reference is a perfect supercell of 576 atoms with the same length along the line. Forces are under 0.02 eV/Å, at the k-point (¼, ¼, ¼). Charged cells have Kumagai and Oba's correction, with r²SCAN's static permittivity (a mean of 9.9), and the two cells are aligned by the potential at the atoms farthest from the cores. A charge counts only where our own test finds its carriers bound to the defect, and not spread through the cell or along a core. A carrier that only a hybrid's own relaxation would trap is missed.", "search": "At the core the learned potential PET-OMat made 57 relaxations, from unlike sites and from random leaps. At each charge of the main search another learned potential relaxed 34 starts. DFT relaxed 16 structures: the lowest of those and some sites picked for their strain or bonding, and at other charges its own lowest and some with a bond opened. The perfect crystal was searched likewise, with 6 in DFT.", "known_errors": "This kind of calculation missed its small check against measurements. In Si, r²SCAN binds neutral O 44% and neutral B 90% more strongly than measured, and neutral Au 53% more weakly, though measurements average over sites. A weaker check of sites, mostly against images of nitride alloys, passed with 9 of 10: in eight cases in GaN, AlN and diamond (four from one experiment) r²SCAN puts the solute on the observed side of the core, as its size alone would, and in GaN it picks the dislocation that gathers more Al, but not the one that gathers more Mg. Binding energies in other hosts, and the charge levels, are unchecked. In 15 repeats, a cell with 1.8 times the atoms changed r²SCAN's binding by 0.025 eV (3%) on average, and by up to 0.08 eV (20%) for a charged dopant in GaAs. In 5, a longer line changed it by 0.016 eV (1%) on average. In 29 random cases, two searches from different seeds, one twice as wide and neither with exchanges of atoms, gave main values within 0.05 eV in 25. For a vacancy and an interstitial in SiC they differed by 0.6 and 0.7 eV (19 and 66%). In 6 cases the energy at some charge differed by over 0.1 eV, so the other charges and the levels are less sure. On 67 bindings in 14 semiconductors, r²SCAN in VASP differed by 0.024 eV (2%) on average, and at most by 0.18 eV (43%), for Cu in InP. That leaves out five in which VASP ended in another spin state, and those in which it gave no value. In 58 tests of r²SCAN, PBEsol and RPBE on small cells, these settings gave forces within 0.5% of those at 600 eV with the default cores.", "charge": {"at_the_core": 0, "in_the_perfect_crystal": 0}, "binding_energy_eV": {"r²SCAN": 1.27, "HSE06": 1.27, "dielectric-dependent r²SCAN hybrid": 1.29}, "agreement": "All find attraction. They span 0.02 eV, or 2% of their mean size.", "by_charge": {"+2": {"r²SCAN at the core": "4 N at 1.75–1.85 Å, 2.0 μB, but not stable while the clean core is neutral, so the core itself may hold these carriers", "r²SCAN in the perfect crystal": "4 N at 1.81–1.82 Å, 2.0 μB"}, "+1": {"r²SCAN at the core": "4 N at 1.81–2.12 Å, 3.0 μB", "r²SCAN in the perfect crystal": "4 N at 1.88–1.92 Å, 3.0 μB", "binding_eV": {"r²SCAN": 1.04, "HSE06": 1.08}}, "0": {"r²SCAN at the core": "4 N at 1.98–2.10 Å, 4.0 μB", "r²SCAN in the perfect crystal": "4 N at 1.91–2.00 Å, 4.0 μB", "binding_eV": {"r²SCAN": 1.27, "HSE06": 1.27}}, "−1": {"r²SCAN at the core": "4 N at 2.10–2.19 Å, 5.0 μB", "r²SCAN in the perfect crystal": "4 N at 2.06–2.07 Å, 5.0 μB", "binding_eV": {"r²SCAN": 0.85, "HSE06": 0.87}}, "−2": {"r²SCAN at the core": "leaves electrons in a band", "r²SCAN in the perfect crystal": "leaves electrons in a band"}}, "charge_levels": {"about": "Transitions between the charges that count, in eV above the perfect crystal's valence edge, so with no shallow, hydrogen-like ones. HSE06 has only the charges that r²SCAN makes stable in or near its gap, at the core or in the crystal. The core's are given only within the window in which the clean core stays neutral, as judged by the clean array's bands and by opening a bond to trap two carriers, with like trials of one. Here it's narrowed by a deeper trap, which separate runs found by relaxing a guest's charged form without the guest.", "r²SCAN": {"crystal's_gap": 2.37, "in_the_perfect_crystal": {"+2/+1": 0.41, "+1/0": 0.81, "0/−1": 1.42}, "window": [0.16, 2.15], "at_the_core": {"+1/0": 0.59, "0/−1": 1.84}, "binding_eV_with_the_Fermi_level_at_the_window's_ends": [0.8, 0.85]}, "HSE06": {"crystal's_gap": 3.21, "in_the_perfect_crystal": {"+2/+1": 0.45, "+1/0": 0.86, "0/−1": 1.62}, "window": [0.24, 2.98], "at_the_core": {"+1/0": 0.66, "0/−1": 2.02}, "binding_eV_with_the_Fermi_level_at_the_window's_ends": [0.87, 0.87]}}, "by_place": {"about": "r²SCAN's binding at each unlike place that it relaxed, with the charge 0 there and in the perfect crystal.", "columns": ["x from the core's middle (Å)", "y", "the clean site's volume (% over the crystal's)", "nearest atoms", "binding (eV)"], "rows": [[1.0, -0.8, 2.1, "4 N at 1.98–2.10 Å", 1.27], [-0.7, 1.6, 2.1, "4 N at 1.88–2.14 Å", 1.02], [-1.7, -0.7, 0.2, "4 N at 1.87–2.18 Å", 0.99], [1.9, 1.8, -0.8, "4 N at 1.96–1.99 Å", 0.75], [7.5, -8.6, 0.0, "4 N at 1.94–2.02 Å", 0.04, "between the dislocations"]]}, "structures_in_r²SCAN": {"about": "Of the main states. Atoms are given in Å from the guest, with z along the line, and at the core y normal to (0001). The crystal's nearest neighbours are 1.95 Å apart. A Löwdin charge depends on its basis, and suits only a comparison of the two places.", "clean_core": {"period_ang": 3.18, "in_6.37_ang_of_line": {"rings_of_3_4_5_or_7_atoms": {}, "atoms_without_their_four_usual_neighbours": {}}, "shortest_and_longest_bonds_ang": {"Ga–N": [1.9, 2.14]}, "least_and_greatest_bond_angle_deg": [91, 130]}, "at_the_core": {"ang_from_the_core's_middle": 1.3, "clean_site's_Voronoi_volume_percent_over_the_crystal's": 2.1, "clean_site's_neighbours": {"N": 4}, "electron's_potential_energy_at_the_clean_site_over_the_far_atoms'_eV": -0.34, "nearest_atoms": "4 N at 1.98–2.10 Å", "ang_off_its_site": 0.03, "host_atoms_that_moved_over_0.3_bonds": 0, "Lowdin_charge_e": 1.42, "moment_added_to_the_cell_muB": 4.0, "guest's_Hirshfeld_moment_muB": 3.69, "atoms": ["Mn 0.00 0.00 0.00", "N 1.06 -0.59 1.56", "N 0.99 -0.70 -1.60", "N -1.76 -0.59 -0.92", "N -0.05 1.94 0.79", "Ga -2.77 0.07 0.57", "Ga 0.93 2.57 -0.84", "N -1.71 -0.60 2.33", "Ga 1.00 -2.55 1.39", "N -0.04 1.92 -2.45", "Ga 2.79 0.00 -1.39", "Ga 0.04 0.04 3.16", "Ga -1.79 -2.54 -0.64", "Ga 0.00 -0.01 -3.18", "N 0.03 -3.21 -0.23", "Ga 0.99 -2.61 -1.79", "Ga 2.86 0.03 1.78", "N -2.83 1.96 -0.08", "Ga -1.82 2.61 1.41"]}, "in_the_perfect_crystal": {"nearest_atoms": "4 N at 1.91–2.00 Å", "ang_off_its_site": 0.0, "host_atoms_that_moved_over_0.3_bonds": 0, "Lowdin_charge_e": 1.42, "moment_added_to_the_cell_muB": 4.0, "guest's_Hirshfeld_moment_muB": 3.55, "relaxation_volume_from_the_cell's_pressure_ang3": 1.3, "atoms": ["Mn 0.00 0.00 0.00", "N 0.00 1.91 0.00", "N -0.95 -0.62 1.64", "N -0.95 -0.63 -1.64", "N 1.90 -0.63 0.00", "Ga 1.86 2.57 0.00", "Ga -0.92 -2.58 1.60", "Ga -0.93 2.57 -1.61", "Ga -0.93 2.57 1.61", "Ga -0.92 -2.58 -1.60", "Ga 1.85 -2.58 0.00", "Ga 0.00 0.00 -3.20", "Ga 0.00 0.00 3.20", "Ga -2.77 0.00 -1.60", "Ga 2.77 0.00 1.60", "Ga -2.77 0.00 1.60", "Ga 2.77 0.00 -1.60", "N 0.00 -3.21 0.00"]}}, "run_times": ["r²SCAN relaxation of the host alone in the dipole's cell, with a search for lower electronic states, in our DFT code (576 atoms): 417 s on 32 vCPUs (AMD EPYC).", "a search of a defect's sites and shapes, with the learned potential PET-OMat, 2 runs (576 atoms): 178 to 209 s each on 16 vCPUs (AMD EPYC).", "r²SCAN relaxation of the defect in the dipole's cell, with a search for lower electronic states, in our DFT code, 16 runs (576 atoms): 52 to 110 s each on one H100.", "relaxations with a learned potential, and not DFT, 10 runs (576 atoms): 3 to 8 s each on one shared H100.", "HSE06 single point of the defect in the dipole's cell, with a search for lower electronic states, in our DFT code, 5 runs (576 atoms): 104 to 154 s each on one H100.", "HSE06 single point of the host alone in the dipole's cell, with a search for lower electronic states, in our DFT code (576 atoms): 57 s on one H200.", "r²SCAN relaxation of carriers that the clean core traps, in the dipole's cell, with a search for lower electronic states, in our DFT code, 4 runs (576 atoms): 450 to 2,179 s each on 32 vCPUs (AMD EPYC, Intel Xeon).", "dielectric-dependent r²SCAN hybrid single point of the defect in the dipole's cell, with a search for lower electronic states, in our DFT code (576 atoms): 212 s on one H100.", "dielectric-dependent r²SCAN hybrid single point of the host alone in the dipole's cell, with a search for lower electronic states, in our DFT code (576 atoms): 71 s on one H200.", "r²SCAN relaxation of the host alone in the perfect supercell, with a search for lower electronic states, in our DFT code (576 atoms): 513 s on 32 vCPUs (AMD EPYC).", "r²SCAN relaxation of the defect in the perfect supercell, with a search for lower electronic states, in our DFT code, 6 runs (576 atoms): 58 to 139 s each on one H100.", "HSE06 single point of the defect in the perfect supercell, with a search for lower electronic states, in our DFT code, 4 runs (576 atoms): 83 to 297 s each on one H100.", "HSE06 single point of the host alone in the perfect supercell, with a search for lower electronic states, in our DFT code (576 atoms): 57 s on one H200.", "dielectric-dependent r²SCAN hybrid single point of the defect in the perfect supercell, with a search for lower electronic states, in our DFT code (576 atoms): 265 s on one H100.", "dielectric-dependent r²SCAN hybrid single point of the host alone in the perfect supercell, with a search for lower electronic states, in our DFT code (576 atoms): 70 s on one H200."]}